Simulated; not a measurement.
{"formula": "K3La2USe6", "space_group": "C2/m", "property": "band gap", "method": {"name": "HSE06, without phonons or spin–orbit coupling", "program": "dft", "known_error": "We have no test on such magnets, and in our tests on four magnetic dioxides of actinides HSE06 missed the measured gap by 0.3 eV on average."}, "notes": ["Whether the gap is direct is judged in the zone of the magnetic cell, which is twice as large as the crystal's primitive cell and folds its bands.", "Spin–orbit coupling, which is left out, splits a partly filled f shell, and may change this gap markedly.", "The remaining notes are on the crystal's structure and ground state.", "A partly filled 5f shell has several states in r²SCAN, and a calculation can end in one that is up to 0.1 eV per atom above the lowest, with another gap and another ranking of the magnetic orders.", "The ground state's moments on uranium are the spins alone, without the orbital moments that spin–orbit coupling brings. The real moments on uranium, and their order, may be quite different, or they may vanish.", "r²SCAN puts the filled 5f levels of uranium too high and the empty ones too low, so the real gap may be much wider than r²SCAN's.", "r²SCAN+rVV10 can choose the wrong magnetic order, or give one to a crystal that really has none."], "caution": "The crystal's structure or ground state is in some doubt; see the notes after the results.", "values": {"band_gap_eV": 1.4, "gap_type": "direct", "least_direct_gap_eV": 1.4, "band_gap_with_spin_orbit_eV": null}, "structure": {"cell": {"a": 7.594, "b": 13.153, "c": 7.96, "beta": 108.55}, "sites": [["K", "2a", 0, 0, 0], ["K", "4g", 0, 0.3325, 0], ["La", "4h", 0, 0.1666, 0.5], ["U", "2d", 0, 0.5, 0.5], ["Se", "4i", 0.2431, 0, 0.7152], ["Se", "8j", 0.2361, 0.3356, 0.7152]], "relaxed_in": "r²SCAN+rVV10", "starting_structure": "a calculated one from the Alexandria database"}, "ground_state": {"method": "r²SCAN+rVV10", "program": "dft", "energy_above_hull_meV_per_atom": 1, "band_gap_eV": 0.57, "band_gap_with_spin_orbit_eV": 0.45, "magnetic_order": "antiferromagnetic"}, "notes_on_the_results": {"notes": ["HSE06 with spin–orbit coupling isn't set up here for magnets. The change that the coupling makes in r²SCAN+rVV10 would leave a gap of 1.28 eV, but what it does to this partly filled shell there needn't hold in HSE06.", "The remaining notes are on the crystal's structure and ground state.", "The ground state's band edges weren't searched for again with spin–orbit coupling, so its gap with that may be too wide."]}, "run_times": {"this_property": ["HSE06 single point with band energies, 2 runs (24 atoms, 12 k-points, bands at 6 k-points, spin-polarised): 50 to 59 min each on 32 vCPUs (Intel Xeon).", "PBEsol+U single point, with its SCF unconverged (24 atoms, 4 k-points, spin-polarised): 2.3 min on 4 vCPUs (Intel Xeon).", "PBEsol+U single point (24 atoms, 4 k-points, spin-polarised): 10 min on 16 vCPUs (Intel Xeon).", "PBEsol+U single point (24 atoms, 4 k-points, spin-polarised): 41 s on 4 vCPUs (Intel Xeon).", "PBEsol+U search for the lowest filling of the orbitals (24 atoms, 4 k-points, spin-polarised, light settings): 14 min on 4 vCPUs (Intel Xeon).", "Together these used 62 vCPU-hours."]}}